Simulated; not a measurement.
{"formula": "RaMn2O(PO4)2", "space_group": "C2", "property": "magnetic ordering temperature, exchange couplings and magnons", "method": {"name": "r²SCAN+U (U = 1.7 eV on Mn) fit to collinear orders' energies, with a classical Monte Carlo", "program": "The DFT code and UppASD 6.0.2", "known_error": "On oxides and fluorides with a U it was mostly too low, and came within a quarter of the measured ordering temperature for 7 of 9 in our first test but only 1 of 11 in a second, where it gave 0.1 to 2 times the measured one, and it was far too high for a ferromagnetic iodide."}, "notes": ["These values belong to the calculated collinear order, which may well not be the real one, and another order would have others.", "The couplings are from the energies of collinear orders, with the relaxed crystal held. 15 runs were made, in cells of up to 28 atoms. The k-meshes have 24 to 48 points.", "The Curie–Weiss temperature is much rougher than an ordering temperature, and can have the wrong sign where couplings compete.", "A coupling's neighbours are the number of such pairs that an atom of its first site has, on average.", "With the same couplings, quantum spins S would have mean-field and Curie–Weiss temperatures (S + 1)/S times as large as these classical ones.", "With a U the couplings and magnons may still be too strong. Classical spins order too low, which can hide that in the temperature.", "The values leave out spin–orbit coupling.", "The remaining notes are on the crystal's structure and ground state.", "Nearly all the compounds of Ra from which the hull is built are copies of like elements' compounds, so a missing competing phase is likelier than usual.", "In our tests on oxides, the gap in r²SCAN with a U missed measured ones by 0.5 eV on average, and was about as often too wide as too narrow.", "r²SCAN+U can choose the wrong magnetic order, or give one to a crystal that really has none."], "caution": "Some of these results are doubtful; see the notes after them.", "values": {"curie_temperature_K": 18, "mean_field_temperature_K": 135, "curie_weiss_temperature_K": 135, "model_keeps_the_order": true, "magnon_bandwidth_meV": 34, "mean_spins_with_what_they_induce_μB": {"Mn": 4.0}, "chief_couplings": [{"pair": "Mn–Mn", "distance_Å": 3.12, "neighbours": 1, "J_meV": 29.6}, {"pair": "Mn–Mn", "distance_Å": 4.09, "neighbours": 2, "J_meV": 2.3}, {"pair": "Mn–Mn", "distance_Å": 5.11, "neighbours": 2, "J_meV": 0.2}, {"pair": "Mn–Mn", "distance_Å": 5.23, "neighbours": 2, "J_meV": 0.42}, {"pair": "Mn–Mn", "distance_Å": 5.23, "neighbours": 2, "J_meV": -0.23}, {"pair": "Mn–Mn", "distance_Å": 5.99, "neighbours": 2, "J_meV": -0.06}]}, "structure": {"cell": {"a": 9.133, "b": 5.115, "c": 8.222, "beta": 96.49}, "sites": [["Ra", "2a", 0, 0, 0], ["Mn", "4c", 0.1357, 0.5294, 0.6332], ["P", "4c", 0.179, 0.4933, 0.264], ["O", "2b", 0, 0.715, 0.5], ["O", "4c", 0.0122, 0.4755, 0.2028], ["O", "4c", 0.2071, 0.3857, 0.4406], ["O", "4c", 0.2302, 0.7756, 0.2409], ["O", "4c", 0.2351, 0.8033, 0.8339]], "relaxed_in": "r²SCAN+U (U = 1.7 eV on Mn)", "starting_structure": "a guess, made by putting other elements into another crystal's structure, with its cell estimated from like compounds, by learned potentials and a fit to DFT's volumes"}, "ground_state": {"method": "r²SCAN+U", "program": "dft", "energy_above_hull_meV_per_atom": 26, "magnetic_order": "ferromagnetic", "kind_of_order_is_decided_in_this_method": false}, "notes_on_the_results": {"notes": ["They are fitted to E = −Σ J e·e over pairs of unit vectors, so a positive J favours parallel spins. There are 7 couplings, out to 6.7 Å, which take in those of longer bonds. Of the couplings, 1 is too small to tell from none, and taken as none. The fit misses the energies by 0.01 meV per spin, where those energies span 34 meV per spin.", "All of one atom's couplings add up to: Mn +34.9 meV.", "In the model this order is stable against every small turn, so no spiral, canting or other order lies lower.", "In one direction its order has next to no stiffness, since its layers or chains are hardly coupled or since couplings cancel, and a lone layer or chain of such spins never quite orders. So the Monte Carlo's figure is only an estimate: the temperature at which the order spreads across the finite sample that was simulated, or across one of its layers. Whether and where the real crystal orders would depend on its anisotropy and on quantum fluctuations, which are left out.", "The magnons are from linear spin-wave theory without anisotropy, and some spins twist almost freely, at least in one direction, so no stiffness is given for the long waves.", "The remaining notes are on the crystal's structure and ground state.", "The magnetic order is undecided, since the lowest states are too close to rank with confidence."]}, "run_times": {"this_property": ["r²SCAN+U single point, 2 runs (14 atoms, 48 k-points, spin-polarised): 78 to 99 s each on 4 vCPUs (Intel Xeon).", "r²SCAN+U single point, 13 runs (28 atoms, spin-polarised): from 17 s (24 k-points) to 91 s (32 k-points) on 16 vCPUs, summing to 8.2 min.", "UppASD, classical Heisenberg Monte Carlo temperature scan with the model's ground state and spin waves (2 spins and 11 couplings per cell, supercells of some thousands of spins): 34 s on 16 vCPUs (AMD EPYC).", "Together these used 2.5 vCPU-hours."]}}